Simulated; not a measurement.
{"formula": "BaCuAs2", "space_group": "Fmm2", "property": "optical response and colour of a metal", "method": {"name": "r²SCAN", "program": "dft", "known_error": "In our tests on 21 metals, its reflectance near 633 nm missed the measured one by 4 percentage points in the median, but by 19 to 28 in copper, TiN and AuAl₂, and in an earlier test by 38 in VN."}, "notes": ["The spectrum is that of independent particles, without local fields or spin–orbit coupling. The free electrons' damping isn't calculated, but taken as 0.1 eV. The transitions between bands are smeared by 0.1 eV, and their lifetimes, which would smooth peaks and dips, are left out.", "r²SCAN puts the filled d bands of Cu too high, so any transitions from them begin too low, in a true metal by some tenths of an eV.", "The lowest plasmon is taken as the first energy at which ε₁ rises through zero with an ε₂ under 2, or under 5 if that zero is sharp. The strongest peak of energy loss can lie far higher. Over 8 eV ε₁ often grazes zero, so the plasmon can be many eV wide, and another zero could have counted. Its energy hasn't been tested against measurement."], "values": {"unscreened_plasma_energy_of_free_electrons_eV": 3.04, "least_unscreened_plasma_energy_over_polarisations_eV": 1.07, "polarisation_of_plasmon_and_onset": "along c", "lowest_plasmon_eV": 12.73, "interband_onset_eV": null, "reflectance_percent": {"450 nm": 33, "550 nm": 33, "633 nm": 38, "650 nm": 38}, "permittivity_at_633_nm": {"ε1": 4.0, "ε2": 4.1}, "dip_in_reflectance": {"wavelength_nm": 500, "reflectance_percent": 32}, "interband_ε2": {"0.5 eV": 21, "0.75 eV": 13, "1 eV": 10, "1.25 eV": 8.7, "1.5 eV": 7.7, "2 eV": 3.8, "3 eV": 9.5, "5 eV": 7.5}, "colour_CIELAB": {"L*": 65, "a*": 5, "b*": 1, "C*": 5}, "sunlight_absorbed_by_an_opaque_piece_percent": 60, "daylight_through_a_10_nm_film_percent": 51, "width_of_hyperbolic_range_eV": 0.4, "absorption_of_a_small_sphere_in_water_um2_per_um3": {"400 to 700 nm": 13, "700 to 1350 nm": 7.7}, "mean_interband_ε2_from_800_to_2500_nm": 11}, "structure": {"cell": {"a": 5.97, "b": 22.738, "c": 5.742}, "sites": [["Ba", "8c", 0, 0.1207, 0], ["Cu", "8b", 0.25, 0.25, 0.249], ["As", "8c", 0, 0.1928, 0.4988], ["As", "8d", 0.2041, 0, 0.2883]], "relaxed_in": "r²SCAN", "starting_structure": "a calculated one from the Alexandria database"}, "ground_state": {"method": "r²SCAN", "program": "dft", "energy_above_hull_meV_per_atom": 62, "magnetic_order": "none"}, "notes_on_the_results": {"notes": ["A reflectance is a flat surface's at normal incidence, and the colour is that of its mirror reflection in daylight. They and ε are means over polarisations. The film is free-standing, and the sunlight is AM1.5G. The sphere is far smaller than the wavelength, and a value for a range is a mean over photon energy. The dip is the lowest clear local minimum from 390 to 750 nm, and its place is only rough.", "The crystal is so anisotropic that the film is calculated from the whole tensor of ε, and not from its mean. The film's value is the daylight that passes through flat grains which are much wider than the wavelength, averaged over all their orientations, for unpolarised light that falls face on. A single crystal 10 nm thick would pass 45 to 57%, depending on its orientation. A film whose grains are far smaller than its thickness would pass 52%, by Bruggeman's effective medium. We haven't tested either model of the grains against a measured film, and grains of a size between them can give a value outside both.", "The free electrons' plasma energy is 3.04 eV (3.5 along a, 1.1 along b and 3.8 along c). The plasmon is given for light polarised along c, where the crystal conducts best. That polarisation's ε₁ first rises through zero at 2.31 eV, but with an ε₂ of 5.6 that is too damped to count as a plasmon. The lowest zero that is sharp, or has little loss, is the plasmon at 12.73 eV.", "Up to 8 eV, the mean ε₂ of the transitions between bands has a local peak of 12 at 4.0 eV. For light polarised along c, the ε₂ of the transitions between bands is already over 1 at 0.3 eV, the lowest energy that is looked at, so no onset is given. A clear window, in which it stays under 1 just above the plasmon, is looked for only where the plasmon lies under 5 eV.", "At 633 nm, by axis, ε is 7.6 + 2.4i along a, 11 + 2.3i along b and −6.8 + 7.6i along c. Depending on the polarisation, it reflects 23% along a, 30% along b and 62% along c, a contrast of 39 points.", "Between 0.5 and 5 eV, a small sphere of it in water absorbs with its most prominent peak at 1.13 eV, where its cross-section for each volume is 13 μm² per μm³ and ε is −2.9 + 3.7i for the polarisation that absorbs most. By 5 eV that cross-section has risen further, to 63. The sphere's plasmon needs ε₁ near −3.5 and a small ε₂.", "From 0.69 eV to 1.09 eV the crystal is hyperbolic: ε₁ is negative for one polarisation and positive for another, and in both larger in size than ε₂. The loss matters least at 0.79 eV, where ε is −17 + 8.0i along a, 5.3 + 2.5i along b and −14 + 32i along c. Its lower end is set by the positive ε₁, and just beyond it ε is 3.1 + 3.1i along b. Its upper end is set by the negative ε₁, and just beyond it ε is −3.8 + 3.9i along a.", "The remaining notes are on the crystal's structure and ground state.", "Another structure of this formula, one from Alexandria in space group Cmcm, lies 41 meV per atom below the crystal."]}, "run_times": {"this_property": ["r²SCAN single point with independent-particle optics (8 atoms, 351 k-points, 125 bands, k·p interpolation between the k-points): 2.5 min on 4 vCPUs (AMD EPYC)."]}}